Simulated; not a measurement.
{"material": "amorphous Nb₅₄Hf₄₆ oxide", "nominal_atomic_percent": {"Hf": 14.07, "Nb": 16.51, "O": 69.42}, "how_its_cells_were_made": "The learned potential PET-MAD-S 1.6 cooled 6 melts of about 99 atoms (starting temperature 3900 to 4400 K) at 85 to 97 K/ps, with its pressure corrected to DFT's, to 45% of their starting temperature, and then to 300 K in a few ps. VASP, in r²SCAN+rVV10 without spin, then relaxed each glass's atoms and volume at 0 K. Springs kept the hot anions from pairing. So fast a quench leaves more disorder than a real glass has, and the composition may really crystallise or unmix.", "cell": "Number 2 of 6. One cell's values scatter about the glass's.", "atoms_in_the_cell": {"Hf": 14, "Nb": 16, "O": 68}, "structure": {"method": "A learned potential's quench, last relaxed in r²SCAN+rVV10 by our DFT code.", "cubic_cell_side_angstrom": 10.661, "positions_angstrom": {"Hf": [[5.99, 6.15, 7.56], [0.99, 8.83, 9.96], [4.34, 0.54, 2.44], [3.95, 6.23, 10.44], [9.57, 3.28, 0.9], [1.53, 2.63, 3.11], [1.07, 3.35, 6.29], [0.63, 8.62, 6.64], [7.39, 9.66, 7.22], [2.55, 7.65, 2.26], [4.44, 9.16, 8.55], [9.22, 1.9, 8.19], [3.81, 0.6, 5.74], [5.94, 8.56, 1.35]], "Nb": [[4.87, 4.16, 2.4], [7.25, 0.27, 10.35], [8.94, 1.98, 4.73], [7.51, 5.39, 0.11], [1.93, 0.64, 8.06], [5.58, 3.25, 9.41], [9.16, 5.37, 7.18], [2.04, 5.89, 8.02], [6.71, 3.04, 6.38], [2.68, 2.9, 0.12], [8.98, 8.69, 4.51], [3.09, 5.74, 5.02], [9.36, 7.75, 1.07], [5.22, 8.35, 4.8], [10.5, 5.87, 3.68], [9.72, 0.23, 2.15]], "O": [[3.88, 6.93, 8.37], [4.98, 8.08, 10.33], [7.51, 3.15, 4.57], [3.74, 9.27, 1.96], [2.1, 3.97, 4.61], [8.85, 6.84, 3.75], [0.28, 7.25, 2.04], [4.45, 4.05, 0.34], [2.53, 1.99, 6.56], [9.34, 9.46, 6.36], [2.42, 5.04, 9.72], [3.3, 1.39, 0.89], [10.41, 5.09, 5.36], [10.49, 4.3, 2.74], [9.11, 2.11, 2.71], [1.16, 7.53, 8.38], [7.16, 2.55, 8.26], [6.05, 10.55, 1.47], [0.72, 0.65, 2.65], [0.89, 2.78, 1.04], [9.08, 0.1, 4.12], [5.8, 5.49, 9.6], [8.22, 5.5, 8.83], [6.12, 10.19, 8.89], [2.88, 3.76, 2.05], [5.92, 1.68, 10.38], [5.47, 4.1, 7.52], [3.87, 2.78, 9.08], [1.81, 6.17, 3.59], [7.4, 5.22, 6.32], [8.46, 0.11, 8.74], [0.46, 9.97, 8.34], [7.88, 1.15, 6.22], [4.02, 6.41, 1.77], [4.83, 10.21, 4.22], [3.01, 1.37, 3.84], [1.97, 6.93, 6.21], [2.12, 9.95, 6.28], [9.12, 3.28, 6.61], [2.28, 7.52, 0.23], [0.29, 1.63, 7.25], [2.9, 4.72, 6.76], [9.82, 3.02, 9.61], [3.87, 0.42, 7.82], [7.23, 8.65, 5.36], [2.71, 9.78, 9.42], [6.83, 7.88, 7.94], [4.92, 6.72, 5.95], [8.83, 1.11, 0.55], [6.07, 7.93, 3.23], [10.53, 9.59, 0.82], [7.71, 9.25, 0.3], [1.67, 1.8, 9.48], [0.16, 2.37, 4.72], [3.52, 7.71, 4.18], [9.87, 7.68, 10.02], [4.56, 4.92, 4.13], [5.33, 1.99, 5.85], [5.16, 9.46, 6.55], [6.36, 5.03, 1.74], [9.69, 7.04, 6.89], [8.86, 9.1, 2.56], [9.31, 5.39, 0.73], [0.15, 8.24, 4.65], [7.48, 7.1, 1.06], [5.33, 2.42, 2.64], [0.45, 4.77, 7.77], [7.54, 3.55, 0.15]]}}, "density": {"method": "The volume that VASP's r²SCAN+rVV10 gave after the learned potential's quench.", "known_error": "It was 4% from the measured density (root mean square) in 45 oxide glasses and dense films.", "g_per_cm3": 6.95}, "thermal_conductivity": {"method": "Calculated by the harmonic theory of Allen and Feldman, in r²SCAN+rVV10 without spin, by our plane-wave PAW DFT code. That relaxed the cell's atoms again at its volume, to 0.003 eV/Å, and found its force constants by perturbation theory, at 500 eV and Γ. They were interpolated to 4×4×4 wavevectors, with the long-ranged forces of the Born charges. A mode's diffusivity sums its couplings to the others by the heat flux, and we gave that sum's delta function a Gaussian's standard deviation of 1.2 meV, which is four spacings of the lower half of the modes. The modes have Bose–Einstein statistics, and the structure is frozen at every temperature. Anharmonicity, the long free paths of sound waves, any electrons' heat and a film's interfaces are left out.", "known_error": "It usually reads low, and it failed its check on films. For about 55 bulk oxide glasses at room temperature, it gave a median 0.8 of the measured value, and 0.65 to 1.1 for eight in ten. About a quarter of those were measured as diffusivities, which we multiplied by our own heat capacities. For 19 oxide and nitride films the median was 0.8 too, but that range was 0.5 to 1.6, and it predicted the changes between one laboratory's films no better than assuming none. In–Zn and In–Ga–Zn oxides read 0.45 to 0.75, and no oxide of Hf or Zr could be checked. Other temperatures are nearly unchecked, and the cold values can be much lower still, as Si₃N₄'s was at 100 K.", "at_300_k_w_per_m_k": 0.874, "along_x_y_and_z_at_300_k_w_per_m_k": [0.854, 0.85, 0.916], "by_temperature_w_per_m_k": {"100 K": 0.405, "150 K": 0.574, "200 K": 0.704, "250 K": 0.802, "300 K": 0.874, "400 K": 0.966, "500 K": 1.02, "600 K": 1.05}}, "dielectric_response": {"method": "Perturbation theory in r²SCAN+rVV10 by our DFT code, on a shifted 2×2×2 mesh, with the ions' part from the harmonic modes at Γ. One soft mode can dominate that part in a cell.", "known_error": "These weren't themselves checked against measurements. In 356 oxide cells both constants were a median 2% above those of a method in VASP, whose static constant erred by about 25% against measured oxides. That one was 1.6 to 1.8 times too high for five of nine films with much La or Zr, and only 0.4 to 0.6 of the four highest measured constants, those of Nb₂O₅, SrTa₂O₆, LaLuO₃ and a bismuth borate.", "electronic_dielectric_constant": 4.9, "static_dielectric_constant": 26.8, "mean_born_charges_e": {"Hf": 5.35, "Nb": 6.06, "O": -2.53}}, "run_times": ["r²SCAN+rVV10 relaxation, perturbation theory with a field and Allen–Feldman sums in our DFT code (98 atoms): 625 s on 16 vCPUs (AMD EPYC)."]}